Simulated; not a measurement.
{"formula": "Na3La2NdTe6", "space_group": "C2/m", "property": "effective masses", "method": {"name": "r²SCAN+rVV10 without spin–orbit coupling or phonons, as the bare bands' conductivity masses, averaged over each edge's carriers at 300 K", "program": "Our DFT code and BoltzTraP2 26.3.1", "known_error": "We have no test with 4f electrons in the core, and in our tests against HSE06 with spin–orbit coupling, r²SCAN's mean masses were 8% off for the electrons of 12 semiconductors and 13% off for the holes of nine, which were mostly too light."}, "notes": ["A carrier's mass is the harmonic mean over directions.", "The distance to the next band is the least at one k-point, among the states within 0.1 eV of the edge.", "Spin–orbit coupling on its heavy atoms can change the masses markedly.", "Real 4f levels, which are left out, can lie within the gap, and then take the place of a band edge.", "Coordinates of k are in the reciprocal axes of the conventional cell.", "The remaining notes are on the crystal's structure and ground state.", "Nd is calculated as trivalent, with its 4f electrons held in the core, so their moment and levels are left out. Its PAW file is pslibrary's, regenerated with an added f projector that was set by agreement with VASP.", "The gap in r²SCAN+rVV10 is typically 20 to 30% too narrow, by our tests.", "With spin–orbit coupling a gap in r²SCAN+rVV10 is usually too narrow, so it needn't be nearer the real one than the gap without.", "The ground state's values with spin–orbit coupling are our DFT code's without it, plus the changes that VASP finds in r²SCAN, since our DFT code can't add it with our PAW files that hold 4f electrons in the core."], "caution": "The crystal's structure or ground state is in some doubt; see the notes after the results.", "values": {"electron_mass_mₑ": 0.49, "electron_masses_by_direction_mₑ": {"at 5° from the normal to the ab plane": 0.55, "across that direction": 0.47}, "electron_density_of_states_mass_mₑ": 1.2, "effective_density_of_conduction_states_at_300_K_per_cm3": 3.3e+19, "conduction_bottom_at": "zone-boundary point k = (0, 1, 0)", "distance_to_the_next_conduction_band_eV": 0.23, "hole_mass_mₑ": 0.94, "hole_masses_by_direction_mₑ": {"normal to the ab plane": 0.55, "along b": 1.5, "along a": 1.5}, "hole_density_of_states_mass_mₑ": 2.7, "effective_density_of_valence_states_at_300_K_per_cm3": 1.1e+20, "valence_top_at": "near k = (0, 0.3, 0)", "distance_to_the_next_valence_band_eV": 0.0}, "structure": {"cell": {"a": 7.939, "b": 13.748, "c": 7.867, "beta": 109.65}, "sites": [["Na", "2a", 0, 0, 0], ["Na", "4g", 0, 0.3327, 0], ["La", "4h", 0, 0.1666, 0.5], ["Nd", "2d", 0, 0.5, 0.5], ["Te", "4i", 0.2525, 0, 0.7448], ["Te", "8j", 0.2463, 0.3354, 0.7451]], "relaxed_in": "r²SCAN+rVV10", "starting_structure": "a calculated one from the Alexandria database"}, "ground_state": {"method": "r²SCAN+rVV10", "program": "our DFT code", "energy_above_hull_meV_per_atom": 0, "magnetic_order_without_4f_moments": "none"}, "notes_on_the_results": {"notes": ["The valence band comes within 0.02 eV of its top at a point near k = (0.19, 0.11, −0.05) too.", "The remaining notes are on the crystal's structure and ground state.", "The ground state's band edges weren't searched for again with spin–orbit coupling, so its gap with that may be too wide."]}, "run_times": {"this_property": ["Our DFT code, r²SCAN+rVV10 single point with band energies, 6 runs (12 atoms, 3×3×3 k-mesh): from 8 s (bands at 46 k-points) to 43 s (bands at 320 k-points) on 16 vCPUs (Intel Xeon), summing to 3.0 min.", "Our DFT code, r²SCAN+rVV10 single point with band energies (12 atoms, 3×3×3 k-mesh, bands at 1 k-point): 22 s on 4 vCPUs (Intel Xeon).", "BoltzTraP2, band interpolation and Boltzmann transport (12 atoms, 6 bands, 788 irreducible k-points): 23 s on 4 vCPUs (AMD EPYC).", "Together these used 51 vCPU-minutes."]}}